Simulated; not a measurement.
{"formula": "MgAlTiS4", "space_group": "Imma", "property": "orbital make-up of the electronic states", "method": {"name": "r²SCAN, with Löwdin's projections of the states", "program": "our DFT code", "known_error": "In our tests on 61 crystals, our DFT code and VASP agreed within 0.05 eV on a centre and 1 point on a share nine times in ten, but another choice of orbitals often changes a share by 10 to 60% of itself, and typically moves a centre by 0.1 eV, or by 0.3 for an early metal's d and 0.7 for a metal's p."}, "notes": ["Our DFT code projects the states on free atoms' orbitals, made orthogonal by Löwdin's method, and our own script averages over energy, so counts and shares are approximate.", "A shell's centre is the mean energy of the middle 80% of its filled states, over all its element's atoms, and its marks are the means around their 10% and 90% points. Its count includes its share of the bonds, so a formally empty shell has one too.", "Energies are from the valence-band top, and states are counted down to −17 eV. A shell may have gaps between its marks, so its centre is a mean and needn't be a level. Weight in a distant band can pull a mark far out, and the centre too.", "The shares of the highest filled and the lowest empty state are means over any states that are degenerate with them. Those within 0.3 eV can differ, since a flatter band nearby can outweigh that state.", "The rest of the states lies in shells that aren't named, such as most elements' outer s, or in no orbital, as between the atoms. Most metals' empty p shells aren't projected on, so their neighbours' counts and shares take in part of that weight.", "The remaining notes are on the crystal's structure and ground state.", "r²SCAN can choose the wrong magnetic order, or give one to a crystal that really has none."], "caution": "The crystal's structure or ground state is in some doubt; see the notes after the results.", "values": {"filled_shells": {"Al 3p": {"electrons_per_atom": 1.7, "centre_eV": null, "lower_mark_eV": null, "upper_mark_eV": -3.4}, "Ti 3d": {"electrons_per_atom": 2.6, "centre_eV": -2.65, "lower_mark_eV": null, "upper_mark_eV": -0.1}, "S 3p": {"electrons_per_atom": 4.9, "centre_eV": -3.71, "lower_mark_eV": -5.9, "upper_mark_eV": -2.2}}, "shares_within_0.3_eV_of_the_valence_band_top_percent": {"Ti 3d": 83, "S 3p": 10, "Al 3p": 1, "the rest": 6}, "shares_within_0.3_eV_of_the_conduction_band_bottom_percent": {"Ti 3d": 86, "S 3p": 7, "the rest": 7}, "shares_of_the_highest_filled_state_percent": {"Ti 3d": 85, "S 3p": 10, "Al 3p": 2, "the rest": 3}, "shares_of_the_lowest_empty_state_percent": {"Ti 3d": 88, "S 3p": 4, "the rest": 8}}, "structure": {"cell": {"a": 7.211, "b": 7.231, "c": 10.476}, "sites": [["Mg", "4e", 0, 0.25, 0.6233], ["Al", "4a", 0, 0, 0], ["Ti", "4c", 0.25, 0.25, 0.25], ["S", "8h", 0, 0.0132, 0.2331], ["S", "8i", 0.226, 0.25, 0.0108]], "relaxed_in": "r²SCAN", "starting_structure": "a calculated one from the Materials Project"}, "ground_state": {"method": "r²SCAN", "program": "our DFT code", "energy_above_hull_meV_per_atom": 63, "magnetic_order": "antiferromagnetic"}, "notes_on_the_results": {"notes": ["Part of Al 3p lies far down, among the s bands, which pull its lower mark down to −14.0 eV, and can pull its centre too, which comes out at −8.34 eV, so neither is given as a value.", "Part of Ti 3d lies far down, among the s bands, which pull its lower mark down to −7.5 eV, so that isn't given as a value.", "The remaining notes are on the crystal's structure and ground state.", "Calculated moments can open a gap as narrow as this crystal's in one that is really a metal, as r²SCAN's do in TaSe₂, though a real gap may also be wider."]}, "run_times": {"this_property": ["Our DFT code, r²SCAN single point with density of states (14 atoms, 7×7×7 k-mesh, 11×11×11 k-mesh for the density of states, spin-polarised): 1.8 min on 16 vCPUs (AMD EPYC)."]}}